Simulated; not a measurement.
{"formula": "NaCu4Sb2", "space_group": "R-3m", "property": "orbital make-up of the electronic states", "method": {"name": "r²SCAN, with Löwdin's projections of the states", "program": "our DFT code", "known_error": "In our tests on 61 crystals, our DFT code and VASP agreed within 0.05 eV on a centre and 1 point on a share nine times in ten, but another choice of orbitals often changes a share by 10 to 60% of itself, and typically moves a centre by 0.1 eV, or by 0.3 for an early metal's d and 0.7 for a metal's p."}, "notes": ["Our DFT code projects the states on free atoms' orbitals, made orthogonal by Löwdin's method, and our own script averages over energy, so counts and shares are approximate.", "A shell's centre is the mean energy of the middle 80% of its filled states, over all its element's atoms, and its marks are the means around their 10% and 90% points. Its count includes its share of the bonds, so a formally empty shell has one too.", "Energies are from the Fermi level, and states are counted down to −12 eV, or −17 for Sb 5s and Sb 5p. A shell may have gaps between its marks, so its centre is a mean and needn't be a level. Weight in a distant band can pull a mark far out, and the centre too.", "Densities of states are of both spins, and are converged to about 5%, except beside narrow peaks and in dips. Those at the Fermi level are averaged over about 0.1 eV, so beside a steep edge they take in its tail.", "The rest of the states lies in shells that aren't named, such as most elements' outer s, or in no orbital, as between the atoms. Most metals' empty p shells aren't projected on, so their neighbours' counts and shares take in part of that weight.", "These states are calculated without spin–orbit coupling, which would split Sb 5p."], "values": {"filled_shells": {"Cu 3d": {"electrons_per_atom": 9.8, "centre_eV": -3.2, "lower_mark_eV": -4.4, "upper_mark_eV": -2.1}, "Sb 5s": {"electrons_per_atom": 1.7, "centre_eV": -9.73, "lower_mark_eV": -11.1, "upper_mark_eV": -4.1}, "Sb 5p": {"electrons_per_atom": 4.1, "centre_eV": -3.24, "lower_mark_eV": -5.9, "upper_mark_eV": -0.7}}, "states_at_the_fermi_level_per_eV_per_atom": 0.24, "mean_states_per_eV_per_atom_in_ranges_from_the_fermi_level": {"−1.5 to 0 eV": 0.41, "−0.3 to 0 eV": 0.29, "0 to 0.3 eV": 0.2, "0 to 1.5 eV": 0.2}, "shares_at_the_fermi_level_percent": {"Sb 5p": 60, "Cu 3d": 27, "Sb 5s": 2, "the rest": 10}, "states_at_the_fermi_level_per_eV_per_atom_of_its_element": {"Cu 3d": 0.11, "Sb 5s": 0.017, "Sb 5p": 0.5}}, "structure": {"cell": {"a": 4.239, "c": 25.432}, "sites": [["Na", "3a", 0, 0, 0], ["Cu", "6c", 0, 0, 0.1431], ["Cu", "6c", 0, 0, 0.4505], ["Sb", "6c", 0, 0, 0.2481]], "relaxed_in": "r²SCAN", "starting_structure": "a calculated one from the Materials Project"}, "ground_state": {"method": "r²SCAN", "program": "our DFT code", "energy_above_hull_meV_per_atom": 10, "magnetic_order": "none"}, "notes_on_the_results": {"notes": ["Within 1.5 eV of the Fermi level the density of states, per eV and atom and averaged over about 0.1 eV, is highest (0.67) at −1.45 eV. Within 1.5 eV of the Fermi level it is lowest (0.16) at +1.30 eV."]}, "run_times": {"this_property": ["Our DFT code, r²SCAN single point with density of states (7 atoms, 10×10×10 k-mesh, 18×18×18 k-mesh for the density of states): 25 s on 16 vCPUs (AMD EPYC)."]}}